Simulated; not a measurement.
{"formula": "BaRhIrSb2", "space_group": "I-4m2", "property": "optical response and colour of a metal", "method": {"name": "r²SCAN+rVV10", "program": "dft", "known_error": "In our tests on 21 metals, its reflectance near 633 nm missed the measured one by 4 percentage points in the median, but by 19 to 28 in copper, TiN and AuAl₂, and in an earlier test by 38 in VN."}, "notes": ["The spectrum is that of independent particles, without local fields or spin–orbit coupling. The free electrons' damping isn't calculated, but taken as 0.1 eV. The transitions between bands are smeared by 0.1 eV, and their lifetimes, which would smooth peaks and dips, are left out.", "A reflectance is a flat surface's at normal incidence, and the colour is that of its mirror reflection in daylight. They and ε are means over polarisations. The film is free-standing and has that mean ε, and the sunlight is AM1.5G. The sphere is far smaller than the wavelength, and a value for a range is a mean over photon energy. The dip is the lowest clear local minimum from 390 to 750 nm, and its place is only rough.", "The lowest plasmon is taken as the first energy at which ε₁ rises through zero with an ε₂ under 2, or under 5 if that zero is sharp. The strongest peak of energy loss can lie far higher. Over 8 eV ε₁ often grazes zero, so the plasmon can be many eV wide, and another zero could have counted. Its energy hasn't been tested against measurement."], "structure": {"cell": {"a": 4.228, "c": 13.704}, "sites": [["Ba", "2a", 0, 0, 0], ["Rh", "2c", 0, 0.5, 0.25], ["Ir", "2d", 0, 0.5, 0.75], ["Sb", "4e", 0, 0, 0.36]], "relaxed_in": "r²SCAN+rVV10", "starting_structure": "a calculated one from the Alexandria database"}, "values": {"unscreened_plasma_energy_of_free_electrons_eV": 3.88, "least_unscreened_plasma_energy_over_polarisations_eV": 3.7, "polarisation_of_plasmon_and_onset": "along c", "lowest_plasmon_eV": 11.81, "interband_onset_eV": null, "reflectance_percent": {"450 nm": 37, "550 nm": 40, "633 nm": 48, "650 nm": 50}, "permittivity_at_633_nm": {"ε1": 1.5, "ε2": 14}, "dip_in_reflectance": {"wavelength_nm": 450, "reflectance_percent": 37}, "interband_ε2": {"0.5 eV": 26, "0.75 eV": 22, "1 eV": 20, "1.25 eV": 19, "1.5 eV": 15, "2 eV": 14, "3 eV": 11, "5 eV": 6.7}, "colour_CIELAB": {"L*": 71, "a*": 4, "b*": 5, "C*": 6}, "sunlight_absorbed_by_an_opaque_piece_percent": 50, "daylight_through_a_10_nm_film_percent": 36, "width_of_hyperbolic_range_eV": 0.0, "absorption_of_a_small_sphere_in_water_um2_per_um3": {"400 to 700 nm": 19, "700 to 1350 nm": 7.8}, "mean_interband_ε2_from_800_to_2500_nm": 20}, "ground_state": {"method": "r²SCAN+rVV10", "program": "dft", "energy_above_hull_meV_per_atom": 58, "magnetic_order": "none"}, "notes_on_the_results": {"notes": ["The free electrons' plasma energy is 3.88 eV (3.7 across c and 4.2 along c). The plasmon is given for light polarised along c, where the crystal conducts best. That polarisation's ε₁ first rises through zero at 2.09 eV, but with an ε₂ of 4.7 that is too damped to count as a plasmon. With such a loss a zero counts only if its width is under a fifth of its energy, and this one's width is 0.51 eV. The lowest zero that is sharp, or has little loss, is the plasmon at 11.81 eV.", "Up to 8 eV, the mean ε₂ of the transitions between bands has a local peak of 5.7 at 7.3 eV. For light polarised along c, the ε₂ of the transitions between bands is already over 1 at 0.3 eV, the lowest energy that is looked at, so no onset is given. A clear window, in which it stays under 1 just above the plasmon, is looked for only where the plasmon lies under 5 eV.", "At 633 nm, by axis, ε is 3.7 + 18i across c and −2.7 + 5.4i along c. Depending on the polarisation, it reflects 49% across c and 47% along c, a contrast of 2 points.", "The absorption of a small sphere of it in water has no strong, clear peak between 0.5 and 5 eV, but rises to 61 μm² per μm³ by 5 eV. The sphere's plasmon needs ε₁ near −3.5 and a small ε₂.", "From 5.13 eV to 7.45 eV, ε₁ is negative for one polarisation and positive for another, and that is the widest of several such stretches. But to count as hyperbolic it has to be larger in size than ε₂ in both, and no such range is 0.05 eV wide. Within that stretch it comes nearest at 6.56 eV, where ε is 1.3 + 4.2i across c and −1.5 + 5.2i along c."]}, "run_times": {"this_property": ["r²SCAN+rVV10 single point with independent-particle optics (5 atoms, 512 k-points, 88 bands, k·p interpolation between the k-points): 62 s on 4 vCPUs (AMD EPYC)."]}}